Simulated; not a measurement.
{"material": "amorphous Hf₉₁Lu₉ oxide", "family": "amorphous high-κ oxides", "design": {"base": "Hf", "second": "Lu", "second_percent": 9, "third": null, "third_percent": 0, "fourth": null, "fourth_percent": 0, "nitrogen": 0}, "nominal_atomic_percent": {"Hf": 30.8, "Lu": 3.05, "O": 66.16}, "method": "One cell of this glass, which learned potentials quenched from the melt and DFT then relaxed. One cell's values scatter about the glass's. Springs kept the hot anions from pairing. So fast a quench leaves more disorder than a real glass has, and the composition may really crystallise or unmix. VASP then calculated the cells in r²SCAN+rVV10 at one k-point, without spin. A cell counts as relaxed if no force is over 0.15 eV/Å. A learned potential proposes how the ions follow a strain or a field, and directions in which it slides are pinned. That can leave one cell's modulus a fifth too high. The moduli are Voigt's averages, an upper bound. Neighbours are counted within 1.32 times the cation's usual distance to its three nearest anions, and their means are over the cations. The mean bond length averages each kind of bond's median. The formation energy is from the elements' crystals and molecules, whose runs had their own cutoff and k-meshes, with no correction. The electrons' responses are plain r²SCAN's. The spectrum is of independent electrons on a finer mesh, with the empty bands raised by HSE06's shift. Tauc's line is fitted where α is 30,000 to 200,000 per cm, and no gap is given where it ends well below the cells' lowest transitions. The index is at 633 nm, from ε∞ in a finite field, with that spectrum's dispersion.", "check_against_measurements": {"summary": "Against measurements on dense films and bulk glasses of oxides and oxynitrides, this method's mean error, and its root-mean-square error in a change, were: density 1% low and 5% (45 cases); Young's modulus 18% low and 21% (29 cases); index 1% high and 3% (34 cases); dielectric constant κ 3% low and 37% (76 cases); Tauc gap 13% low and 23% (31 cases, and 1 with no value). Over amorphous materials of all sorts, they were 1% high and 2% for 50 bond lengths, and 1% high and 13% for 53 coordination numbers. No formation energy or thermal conductivity was compared.", "properties": {"density": {"bar": "met", "least_change_taken_as_resolved": "12%"}, "Young's modulus": {"bar": "missed, with an error in a change of 21% (23% among films), against a bar of 11% and 64% for predicting no change", "least_change_taken_as_resolved": "26%"}, "refractive index": {"bar": "missed, with an error in a change of 4.1% among films, against a bar of 3.5% and 19% for predicting no change", "least_change_taken_as_resolved": "7%"}, "dielectric constant κ": {"bar": "missed, with an error in a change of 37% (45% among films), against a bar of 15% and 90% for predicting no change", "least_change_taken_as_resolved": "57%"}, "Tauc gap": {"bar": "missed, with an error in a change of 23%, against a bar of 9% and 39% for predicting no change", "least_change_taken_as_resolved": "26%"}, "mean bond length": {"bar": "missed, with an error in a change of 2.7% among films, against a bar of 2% and 22% for predicting no change", "least_change_taken_as_resolved": "4%"}, "mean coordination number": {"bar": "missed, with an error in a change of 13% (15% among films), against a bar of 10% and 69% for predicting no change", "least_change_taken_as_resolved": "17%"}}}, "atoms_in_the_cell": {"Hf": 31, "Lu": 2, "O": 65}, "density_g_per_cm3": 9.664, "youngs_modulus_gpa": 156.734, "mean_coordination": 6.515, "mean_bond_length_angstrom": 2.119, "formation_energy_ev_per_atom": -3.734, "static_dielectric_constant": 19.577, "refractive_index": 2.108, "tauc_gap_ev": 5.455, "bulk_modulus_gpa": 140.195, "shear_modulus_gpa": 59.655, "electronic_dielectric_constant": 4.313, "hse06_gap_between_levels_at_gamma_ev": 5.365, "failures": [], "structure_from_the_learned_potential": {"cubic_cell_side_angstrom": 10.582, "positions_angstrom": {"Hf": [[0.636, 2.048, 2.324], [3.934, 4.709, 7.084], [6.747, 9.033, 4.074], [6.683, 0.743, 9.619], [3.357, 1.167, 1.212], [8.465, 3.159, 7.858], [3.49, 3.343, 3.796], [7.089, 4.271, 4.642], [8.336, 3.532, 0.498], [1.622, 9.006, 1.362], [0.757, 3.172, 5.914], [9.34, 6.144, 6.671], [4.959, 8.933, 1.293], [2.405, 5.599, 1.833], [5.218, 3.717, 0.083], [4.464, 9.228, 7.138], [1.812, 7.292, 7.079], [9.072, 1.055, 4.421], [6.975, 6.307, 1.561], [9.753, 8.454, 9.126], [3.379, 1.892, 8.591], [0.429, 0.796, 7.724], [8.439, 9.993, 1.349], [6.901, 6.724, 8.876], [0.695, 3.589, 9.676], [2.31, 10.474, 4.818], [10.18, 6.564, 0.874], [5.733, 1.509, 6.254], [4.733, 6.647, 4.568], [3.711, 6.696, 9.665], [6.297, 1.829, 2.565]], "Lu": [[10.472, 8.28, 4.035], [7.875, 9.567, 6.965]], "O": [[7.129, 0.172, 5.361], [4.847, 1.604, 10.279], [7.748, 5.231, 7.734], [9.659, 0.769, 2.464], [1.404, 0.451, 1.315], [0.845, 6.757, 2.456], [3.086, 7.491, 1.03], [4.416, 2.842, 1.898], [2.521, 5.695, 8.314], [8.37, 7.647, 7.734], [8.622, 5.366, 4.983], [5.384, 5.021, 5.629], [5.346, 2.531, 4.314], [7.614, 1.484, 0.868], [6.194, 8.816, 8.217], [4.928, 0.283, 2.28], [5.082, 6.172, 8.249], [8.764, 5.369, 1.683], [1.962, 9.089, 3.345], [7.867, 2.609, 3.724], [0.135, 6.911, 8.142], [7.422, 0.983, 7.772], [1.677, 3.015, 7.939], [1.06, 5.33, 0.232], [3.337, 6.516, 5.995], [2.369, 2.524, 10.455], [2.071, 0.375, 8.676], [7.11, 2.855, 9.478], [4.91, 0.495, 7.993], [4.978, 8.183, 3.177], [4.15, 2.644, 6.747], [10.132, 4.312, 7.047], [3.714, 5.373, 3.345], [9.368, 4.406, 9.587], [7.414, 0.078, 3.049], [5.585, 7.322, 0.127], [10.27, 2.988, 0.89], [4.372, 3.762, 8.861], [10.006, 8.714, 1.858], [3.237, 8.25, 8.473], [8.783, 10.102, 9.919], [2.41, 9.058, 6.243], [1.613, 1.316, 6.089], [6.479, 9.828, 0.37], [2.586, 1.485, 3.361], [8.516, 7.275, 10.355], [8.418, 8.442, 4.954], [6.652, 3.741, 1.703], [6.372, 5.868, 3.419], [9.601, 1.845, 6.382], [0.409, 6.942, 5.609], [0.058, 10.299, 4.735], [2.474, 4.055, 5.414], [3.385, 9.844, 0.481], [10.006, 2.055, 8.937], [3.884, 5.138, 0.482], [10.02, 9.681, 7.539], [0.678, 8.085, 10.374], [6.76, 5.191, 10.382], [4.313, 0.051, 5.508], [1.88, 3.769, 2.51], [10.539, 2.594, 4.141], [5.632, 8.222, 5.675], [7.392, 8.223, 2.206], [7.089, 3.07, 6.316]]}}, "structure_relaxed_by_dft": {"cubic_cell_side_angstrom": 10.596, "positions_angstrom": {"Hf": [[0.662, 2.086, 2.321], [3.969, 4.702, 7.087], [6.703, 9.092, 4.021], [6.695, 0.789, 9.639], [3.385, 1.13, 1.267], [8.417, 3.12, 7.77], [3.503, 3.356, 3.775], [7.098, 4.295, 4.617], [8.37, 3.59, 0.502], [1.557, 9.003, 1.362], [0.782, 3.147, 5.948], [9.376, 6.108, 6.761], [4.952, 8.914, 1.219], [2.43, 5.681, 1.892], [5.245, 3.742, 0.116], [4.42, 9.209, 7.178], [1.808, 7.272, 7.036], [9.109, 1.065, 4.401], [7.016, 6.381, 1.549], [9.706, 8.506, 9.133], [3.39, 1.848, 8.649], [0.379, 0.841, 7.796], [8.468, 10.082, 1.349], [6.857, 6.731, 8.905], [0.792, 3.596, 9.698], [2.261, 10.448, 4.816], [10.222, 6.297, 0.524], [5.708, 1.476, 6.249], [4.788, 6.665, 4.574], [3.565, 6.511, 9.68], [6.338, 1.832, 2.589]], "Lu": [[10.407, 8.229, 3.963], [7.838, 9.535, 6.918]], "O": [[7.071, 0.175, 5.345], [4.86, 1.636, 10.284], [7.806, 5.177, 7.838], [9.638, 0.931, 2.428], [1.418, 0.446, 1.387], [0.731, 6.73, 2.256], [3.061, 7.513, 0.975], [4.473, 2.819, 1.907], [2.444, 5.62, 8.19], [8.363, 7.626, 7.745], [8.634, 5.339, 5.073], [5.429, 5.036, 5.643], [5.335, 2.523, 4.332], [7.609, 1.516, 0.866], [6.166, 8.734, 8.184], [4.978, 0.238, 2.301], [5.049, 6.098, 8.299], [8.784, 5.425, 1.686], [1.955, 9.014, 3.355], [7.88, 2.616, 3.767], [0.143, 6.962, 8.178], [7.395, 0.984, 7.757], [1.643, 2.899, 7.96], [1.453, 5.357, 0.063], [3.371, 6.515, 5.984], [2.351, 2.463, 10.507], [2.048, 0.344, 8.684], [7.187, 2.903, 9.476], [4.908, 0.44, 8.033], [4.992, 8.139, 3.107], [4.204, 2.649, 6.883], [10.168, 4.279, 7.135], [3.704, 5.397, 3.415], [9.62, 4.743, 9.853], [7.479, 0.12, 3.066], [5.613, 7.329, 0.083], [10.329, 3.069, 0.891], [4.199, 3.836, 8.996], [10.056, 8.983, 1.916], [3.241, 8.135, 8.503], [8.793, 10.167, 9.917], [2.399, 9.06, 6.275], [1.552, 1.256, 6.11], [6.463, 9.875, 0.318], [2.605, 1.485, 3.387], [8.499, 7.291, 10.347], [8.37, 8.481, 4.901], [6.721, 3.734, 1.74], [6.428, 5.909, 3.425], [9.602, 1.85, 6.394], [0.379, 6.905, 5.611], [0.038, 10.283, 4.671], [2.531, 3.982, 5.456], [3.374, 9.873, 0.476], [9.948, 2.182, 8.988], [4.071, 5.213, 0.677], [9.977, 9.738, 7.539], [0.579, 8.079, 10.408], [6.816, 5.184, 10.423], [4.257, 0.065, 5.542], [1.925, 3.801, 2.486], [0.005, 2.595, 4.167], [5.601, 8.286, 5.645], [7.399, 8.307, 2.167], [7.057, 3.063, 6.291]]}}, "run_times": ["melt and quench on the learned potential PET-MAD-S 1.6 (with VASP's single points, to correct its pressure), 6 runs (98 to 103 atoms): 5,828 to 15,591 s each on 4 vCPUs (AMD EPYC).", "r²SCAN+rVV10 relaxation in VASP, 6 runs (98 to 103 atoms): 884 to 3,746 s each on 16 vCPUs (AMD EPYC, Intel Xeon).", "r²SCAN response to a field in VASP, 4 runs (98 to 103 atoms): 1,812 to 2,919 s each on 16 vCPUs (AMD EPYC).", "r²SCAN+rVV10 force constants in VASP, 4 runs (98 to 103 atoms): 861 to 1,534 s each on 16 vCPUs (AMD EPYC).", "r²SCAN+rVV10 elastic constants in VASP, 6 runs (98 to 103 atoms): 1,092 to 2,067 s each on 16 vCPUs (AMD EPYC, Intel Xeon).", "HSE06 levels in VASP, 4 runs (98 to 103 atoms): 309 to 585 s each on 16 vCPUs (AMD EPYC).", "r²SCAN optical spectrum in VASP, 4 runs (98 to 103 atoms): 700 to 1,945 s each on 16 vCPUs (AMD EPYC, Intel Xeon)."]}